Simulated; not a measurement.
{"series": "The ions of ScCl₃₋ₙIₙ, in the gas", "what_changes": "the number of Cl ligands that I replaces, n", "about": "These values are gathered from the members' own records, and the series may have further members that aren't given here. A pair of members is compared in the methods that have both. The methods disagree on it if two put it in opposite orders, each by more than any stated margin, and it's otherwise too close to tell if one is within that margin. Signs are counted likewise. A percentage is null where the mean size is within the margin. Agreement between methods doesn't show that they're right.", "quantities": [{"quantity": "the vertical ionisation energy, in eV", "methods_and_checks": ["Single points in PySCF, in a triple-zeta basis with diffuse functions (quadruple zeta for CCSD(T)), on ωB97X-D3(BJ) structures, with a shared spin–orbit shift and, unless the value is vertical, zero-point energy. A member may never have been made. The check that follows covers only the members that are marked as within it. On 24 measured vertical ionisation energies of transition metals' compounds (d⁰ and d¹⁰ halides and oxides, metallocenes and two carbonyls), ωB97M-V is off by a mean of 0.22 eV (2.3%), which passes the limit of 5% that was set beforehand, as do its trends."], "members": [{"member": "ScCl3", "ωB97M-V": 11.67, "PBE0-D3(BJ)": 11.17, "r²SCAN-D4": 10.9, "B2GP-PLYP-D3(BJ)": 11.5, "CCSD(T)": 11.76}, {"member": "ScCl2I", "ωB97M-V": 9.97, "PBE0-D3(BJ)": 9.92, "r²SCAN-D4": 9.8, "B2GP-PLYP-D3(BJ)": 9.99, "CCSD(T)": 10.05}], "agreement": {"margin": 0.05, "all methods": {"on_each_member's_sign": {"agree": 2, "disagree": 0}, "on_each_pair's_order": {"agree": 1, "disagree": 0}}, "PBE0-D3(BJ) against ωB97M-V": {"on_each_member's_sign": {"agree": 2, "disagree": 0}, "on_each_pair's_order": {"agree": 1, "disagree": 0}, "mean_difference": -0.275, "mean_absolute_difference_as_percent_of_the_mean_size": 2.5, "mean_absolute_difference_in_changes_between_members_as_percent_of_their_mean_size": 26.5}, "r²SCAN-D4 against ωB97M-V": {"on_each_member's_sign": {"agree": 2, "disagree": 0}, "on_each_pair's_order": {"agree": 1, "disagree": 0}, "mean_difference": -0.47, "mean_absolute_difference_as_percent_of_the_mean_size": 4.3, "mean_absolute_difference_in_changes_between_members_as_percent_of_their_mean_size": 35.3}, "B2GP-PLYP-D3(BJ) against ωB97M-V": {"on_each_member's_sign": {"agree": 2, "disagree": 0}, "on_each_pair's_order": {"agree": 1, "disagree": 0}, "mean_difference": -0.075, "mean_absolute_difference_as_percent_of_the_mean_size": 0.9, "mean_absolute_difference_in_changes_between_members_as_percent_of_their_mean_size": 11.2}, "CCSD(T) against ωB97M-V": {"on_each_member's_sign": {"agree": 2, "disagree": 0}, "on_each_pair's_order": {"agree": 1, "disagree": 0}, "mean_difference": 0.085, "mean_absolute_difference_as_percent_of_the_mean_size": 0.8, "mean_absolute_difference_in_changes_between_members_as_percent_of_their_mean_size": 0.6}}}, {"quantity": "the adiabatic ionisation energy, in eV", "methods_and_checks": ["Single points in PySCF, in a triple-zeta basis with diffuse functions (quadruple zeta for CCSD(T)), on ωB97X-D3(BJ) structures, with a shared spin–orbit shift and, unless the value is vertical, zero-point energy. A member may never have been made. Each ion has the lowest form that any start reached. Other isomers weren't searched for, and may lie lower. The check that follows covers only the members that are marked as within it. On 23 measured adiabatic ionisation energies of transition metals' compounds (small oxides, carbonyls, Cp compounds and three monofluorides), ωB97M-V is off by a mean of 0.22 eV (2.9%), which passes the limit of 5% that was set beforehand, as do its trends."], "members": [{"member": "ScCl3", "ωB97M-V": 10.93, "PBE0-D3(BJ)": 10.73, "r²SCAN-D4": 10.65, "B2GP-PLYP-D3(BJ)": 10.95, "CCSD(T)": 11.06}, {"member": "ScCl2I", "ωB97M-V": 9.65, "PBE0-D3(BJ)": 9.59, "r²SCAN-D4": 9.54, "B2GP-PLYP-D3(BJ)": 9.69, "CCSD(T)": 9.77}], "agreement": {"margin": 0.05, "all methods": {"on_each_member's_sign": {"agree": 2, "disagree": 0}, "on_each_pair's_order": {"agree": 1, "disagree": 0}}, "PBE0-D3(BJ) against ωB97M-V": {"on_each_member's_sign": {"agree": 2, "disagree": 0}, "on_each_pair's_order": {"agree": 1, "disagree": 0}, "mean_difference": -0.13, "mean_absolute_difference_as_percent_of_the_mean_size": 1.3, "mean_absolute_difference_in_changes_between_members_as_percent_of_their_mean_size": 10.9}, "r²SCAN-D4 against ωB97M-V": {"on_each_member's_sign": {"agree": 2, "disagree": 0}, "on_each_pair's_order": {"agree": 1, "disagree": 0}, "mean_difference": -0.195, "mean_absolute_difference_as_percent_of_the_mean_size": 1.9, "mean_absolute_difference_in_changes_between_members_as_percent_of_their_mean_size": 13.3}, "B2GP-PLYP-D3(BJ) against ωB97M-V": {"on_each_member's_sign": {"agree": 2, "disagree": 0}, "on_each_pair's_order": {"agree": 1, "disagree": 0}, "mean_difference": 0.03, "mean_absolute_difference_as_percent_of_the_mean_size": 0.3, "mean_absolute_difference_in_changes_between_members_as_percent_of_their_mean_size": 1.6}, "CCSD(T) against ωB97M-V": {"on_each_member's_sign": {"agree": 2, "disagree": 0}, "on_each_pair's_order": {"agree": 1, "disagree": 0}, "mean_difference": 0.125, "mean_absolute_difference_as_percent_of_the_mean_size": 1.2, "mean_absolute_difference_in_changes_between_members_as_percent_of_their_mean_size": 0.8}}}, {"quantity": "the adiabatic electron affinity, in eV", "methods_and_checks": ["Single points in PySCF, in a triple-zeta basis with diffuse functions (quadruple zeta for CCSD(T)), on ωB97X-D3(BJ) structures, with a shared spin–orbit shift and, unless the value is vertical, zero-point energy. A member may never have been made. Each ion has the lowest form that any start reached. Other isomers weren't searched for, and may lie lower. The check that follows covers only the members that are marked as within it. On 36 measured adiabatic electron affinities of transition metals' compounds (mostly oxides and carbonyls, with only two halides), ωB97M-V is off by a mean of 0.20 eV (9.8%), which passes the limit of 12% that was set beforehand, as do its trends."], "members": [{"member": "ScCl3", "ωB97M-V": 1.92, "PBE0-D3(BJ)": 1.86, "r²SCAN-D4": 1.83, "B2GP-PLYP-D3(BJ)": 1.79, "CCSD(T)": 1.75}, {"member": "ScCl2I", "ωB97M-V": 2.11, "PBE0-D3(BJ)": 2.01, "r²SCAN-D4": 1.98, "B2GP-PLYP-D3(BJ)": 1.92, "CCSD(T)": 1.91}], "agreement": {"margin": 0.05, "all methods": {"on_each_member's_sign": {"agree": 2, "disagree": 0}, "on_each_pair's_order": {"agree": 1, "disagree": 0}}, "PBE0-D3(BJ) against ωB97M-V": {"on_each_member's_sign": {"agree": 2, "disagree": 0}, "on_each_pair's_order": {"agree": 1, "disagree": 0}, "mean_difference": -0.08, "mean_absolute_difference_as_percent_of_the_mean_size": 4.0, "mean_absolute_difference_in_changes_between_members_as_percent_of_their_mean_size": 21.1}, "r²SCAN-D4 against ωB97M-V": {"on_each_member's_sign": {"agree": 2, "disagree": 0}, "on_each_pair's_order": {"agree": 1, "disagree": 0}, "mean_difference": -0.11, "mean_absolute_difference_as_percent_of_the_mean_size": 5.5, "mean_absolute_difference_in_changes_between_members_as_percent_of_their_mean_size": 21.1}, "B2GP-PLYP-D3(BJ) against ωB97M-V": {"on_each_member's_sign": {"agree": 2, "disagree": 0}, "on_each_pair's_order": {"agree": 1, "disagree": 0}, "mean_difference": -0.16, "mean_absolute_difference_as_percent_of_the_mean_size": 7.9, "mean_absolute_difference_in_changes_between_members_as_percent_of_their_mean_size": 31.6}, "CCSD(T) against ωB97M-V": {"on_each_member's_sign": {"agree": 2, "disagree": 0}, "on_each_pair's_order": {"agree": 1, "disagree": 0}, "mean_difference": -0.185, "mean_absolute_difference_as_percent_of_the_mean_size": 9.2, "mean_absolute_difference_in_changes_between_members_as_percent_of_their_mean_size": 15.8}}}, {"quantity": "the peak of the total cross section for ionisation by electrons, in Å²", "methods_and_checks": ["The binary-encounter-Bethe (BEB) model, on PySCF's Hartree–Fock orbitals with its threshold moved to DFT's ionisation energy, or on G₀W₀'s levels from ωB97X-D3(BJ). Both have core potentials beyond Ne. On 1 measured peak cross section of a transition metal's compound, BEB on Hartree–Fock's levels is off by 0.30 Å² (2.0%), but that is too few to judge."], "members": [{"member": "ScCl3", "BEB on Hartree–Fock's levels": 12.2, "BEB on G₀W₀'s levels": 13.6}, {"member": "ScCl2I", "BEB on Hartree–Fock's levels": 14.2, "BEB on G₀W₀'s levels": 15.7}], "agreement": {"BEB on G₀W₀'s levels against BEB on Hartree–Fock's levels": {"on_each_member's_sign": {"agree": 2, "disagree": 0}, "on_each_pair's_order": {"agree": 1, "disagree": 0}, "mean_difference": 1.45, "mean_absolute_difference_as_percent_of_the_mean_size": 11.0, "mean_absolute_difference_in_changes_between_members_as_percent_of_their_mean_size": 5.0}}}, {"quantity": "the mean static electronic polarisability, in Å³", "methods_and_checks": ["ωB97M-V without its VV10 term, in PySCF, with all electrons in x2c-TZVPPall and diffuse functions. The polarisability is the electronic part alone, from the dipole in small static fields. The check that follows covers only the members that are marked as within it. On 16 measured polarisabilities (of hydrides, halides, three metallocenes and OsO4), ωB97M-V is off by a mean of 0.31 Å³ (3.6%), which passes the limit of 6% that was set beforehand, as do its trends."], "members": [{"member": "ScCl3", "ωB97M-V": 11.2}, {"member": "ScCl2I", "ωB97M-V": 14.5}]}]}